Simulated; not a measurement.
{"formula": "Sc3CoPt2", "space_group": "Cmmm", "property": "electric field gradients and quadrupole couplings", "method": {"name": "r²SCAN", "program": "dft", "known_error": "These runs use the DFT code's usual PAW data, as the ground state did."}, "notes": ["The gradients are for atoms at rest. Vzz is the tensor's principal value of largest size. A coupling is the size of eQVzz/h, for the isotope's tabulated quadrupole moment Q (Stone, IAEA, INDC(NDS)-0833, 2021). A site's number counts its element's sites in the structure's order.", "Spin–orbit coupling is left out, which can move the gradients at and beside Pt. In our tests it moved some heavy elements' by next to nothing, and Bi's in Bi₂Se₃ by over half.", "The gradients are those of the magnetic state, whose order, uneven filling of the orbitals or slight distortion can give a site a gradient or an asymmetry that the structure's symmetry forbids. Where it makes a site's atoms differ, the largest is given. An NQR line leaves out the hyperfine field of that order, which would split it.", "The remaining notes are on the crystal's structure and ground state.", "r²SCAN puts the magnetic metals Cr, Fe and Co too low in energy beside many of their compounds, so one that has been made can seem unstable, most of all where that element is among its competing phases.", "r²SCAN can give a metal moments that are too large, or that the real one lacks, and can choose the wrong order."], "caution": "Some of these results are doubtful; see the notes after them.", "values": {"sites": {"Sc1": {"Vzz_1e21_V_per_m2": -0.28, "asymmetry": 0.52, "isotope": "45Sc", "quadrupole_coupling_size_MHz": 1.49, "highest_NQR_line_MHz": 0.31}, "Sc2": {"Vzz_1e21_V_per_m2": 0.42, "asymmetry": 0.83, "isotope": "45Sc", "quadrupole_coupling_size_MHz": 2.22, "highest_NQR_line_MHz": 0.441}, "Co": {"Vzz_1e21_V_per_m2": null}, "Pt1": {"Vzz_1e21_V_per_m2": 12.5, "asymmetry": 0.06, "Vzz_axis": "along c"}, "Pt2": {"Vzz_1e21_V_per_m2": -1.4, "asymmetry": 0.39, "Vzz_axis": "along b"}, "Pt3": {"Vzz_1e21_V_per_m2": -13.6, "asymmetry": 0.1, "Vzz_axis": "along c"}}}, "structure": {"cell": {"a": 4.605, "b": 13.82, "c": 6.446}, "sites": [["Sc", "4k", 0, 0, 0.2474], ["Sc", "8n", 0, 0.3309, 0.2443], ["Co", "4i", 0, 0.1666, 0], ["Pt", "2b", 0.5, 0, 0], ["Pt", "2c", 0.5, 0, 0.5], ["Pt", "4j", 0, 0.1647, 0.5]], "relaxed_in": "r²SCAN", "starting_structure": "a calculated one from the Alexandria database"}, "ground_state": {"method": "r²SCAN", "program": "dft", "energy_above_hull_meV_per_atom": 2, "magnetic_order": "ferromagnetic"}, "notes_on_the_results": {"notes": ["In 10²¹ V/m², Vzz comes out as +0.4 (asymmetry 0.58) at Co. That isn't given as a value, since it changes much with the k-points.", "At Pt2, a coarser mesh of k-points changes the gradient by 12%.", "At Pt3, a coarser mesh of k-points changes the gradient by 7%.", "By Löwdin's projections in the DFT code, Pt1's d orbitals hold 8.98 electrons, and dxy + dx²−y² − (dxz + dyz)/2 − dz² is −0.06, with z along the axis of Vzz; Pt2's d orbitals hold 9.07 electrons, and dxy + dx²−y² − (dxz + dyz)/2 − dz² is −0.01, with z along the axis of Vzz; Pt3's d orbitals hold 9.03 electrons, and dxy + dx²−y² − (dxz + dyz)/2 − dz² is +0.05, with z along the axis of Vzz. These counts move charge from anions to cations, so they compare only between sites with like neighbours, and to about 0.03 electron. A positive imbalance makes Vzz more positive, but uneven p orbitals, which aren't counted, often outweigh it.", "The gradient at Pt1, Pt2 and Pt3 is what is left of large parts that cancel.", "At Sc1 and Sc2, a coarser mesh of k-points may change the gradient by up to a quarter, or by 0.04 × 10²¹ V/m² where it is small.", "We haven't compared a gradient at Pt1, Pt2 and Pt3 with measurement, so the known error doesn't cover it.", "Where the asymmetry is near 1, Vzz's sign and axis say little."]}, "run_times": {"this_property": ["r²SCAN single point with electric field gradients (12 atoms, 900 k-points, spin-polarised): 89 s on 16 vCPUs (Intel Xeon).", "r²SCAN single point with electric field gradients on a coarser k-mesh as a check (12 atoms, 432 k-points, spin-polarised): 5.2 min on 4 vCPUs (Intel Xeon).", "r²SCAN single point (12 atoms, 432 k-points, spin-polarised): 51 s on 16 vCPUs (AMD EPYC).", "Together these used 58 vCPU-minutes."]}}